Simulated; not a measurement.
{"formula": "Ag3InBr8", "space_group": "C2/m", "property": "one free layer's structure and bands, and the energy to peel it off the crystal", "method": {"name": "r²SCAN+rVV10", "program": "dft", "known_error": "Layers with moments or a Hubbard U are all but untested against measurement, and in our tests of r²SCAN+rVV10 on others its exfoliation energies lay within the wide scatter of measurements for three crystals and 35% under the one measurement for a fourth, and of gapless layers only graphene has been compared, whose work function it put 0.3 eV too low."}, "notes": ["The layer's values leave out spin–orbit coupling.", "The free layer keeps the order of spins that it has within the crystal, though the crystal as a whole is antiferromagnetic, and no other was tried.", "Without a Hubbard U, r²SCAN can turn an insulating oxide or halide with moments into a metal, so the real layer may have a gap.", "The shortest contact between the crystal's layers is Br–Br.", "The layer was relaxed with about 14 Å of vacuum between its images, keeping its symmetry, and wasn't tested for distortions or unstable vibrations. Its cell is converged to about 0.3% by its stress, with any steps made between relaxations in fixed cells.", "The space group and the ground state are the bulk crystal's, as are the sizes of the errors in the later notes, though their warnings about the method hold for the layer too.", "The remaining notes are on the crystal's structure and ground state.", "Without a U, r²SCAN+rVV10 can turn an insulating oxide or halide with moments into a metal.", "r²SCAN+rVV10 can give a metal moments that are too large, or that the real one lacks, and can choose the wrong order."], "caution": "The crystal's structure or ground state is in some doubt; see the notes after the results.", "structure": {"free_layer": {"layer_group_in_its_standard_setting": "c2/m11", "cell": {"a": 7.614, "b": 8.101, "gamma": 118.03}, "columns": ["element", "x", "y", "height_Å", "moment_within_its_sphere_μB"], "atoms": [["Ag", 0.0, 0.0, 0.0, 0.2], ["Ag", 0.0, 0.5, 0.0, 0.24], ["Ag", 0.5, 0.5, 0.0, 0.24], ["In", 0.5, 0.0, 0.0, 0.0], ["Br", 0.3211, 0.1351, -1.611, 0.08], ["Br", 0.814, 0.1351, -1.611, 0.08], ["Br", 0.8171, 0.6342, -1.513, 0.2], ["Br", 0.3363, 0.6727, -1.5, 0.16], ["Br", 0.6636, 0.3273, 1.5, 0.16], ["Br", 0.1829, 0.3658, 1.513, 0.2], ["Br", 0.186, 0.8649, 1.611, 0.08], ["Br", 0.6789, 0.8649, 1.611, 0.08]], "relaxed_in": "r²SCAN+rVV10"}, "bulk_crystal": {"cell": {"a": 13.655, "b": 7.628, "c": 7.336, "beta": 119.37}, "sites": [["Ag", "2a", 0, 0, 0], ["Ag", "4f", 0.25, 0.25, 0.5], ["In", "2b", 0, 0.5, 0], ["Br", "4i", 0.2532, 0, 0.2588], ["Br", "4i", 0.2662, 0, 0.7798], ["Br", "8j", 0.0065, 0.2523, 0.7511]], "relaxed_in": "r²SCAN+rVV10", "starting_structure": "a calculated one from the Alexandria database"}}, "values": {"exfoliation_energy_meV_per_Å2": 14.4, "exfoliation_energy_meV_per_atom": 65, "layer_band_gap_eV": 0.0, "layer_states_at_fermi_level_per_eV_per_atom": 0.54, "layer_gap_of_one_spin_eV": 2.36, "layer_work_function_eV": 6.54, "layer_magnetic_order": "ferromagnetic", "layer_net_moment_μB_per_formula_unit": 2.0, "layer_thickness_between_outermost_nuclei_Å": 3.22, "layer_strain_when_freed_percent": -0.2, "layer_spacing_in_the_crystal_Å": 6.09, "shortest_contact_between_layers_Å": 3.6}, "ground_state": {"method": "r²SCAN+rVV10", "program": "dft", "energy_above_hull_meV_per_atom": 17, "magnetic_order": "antiferromagnetic", "kind_of_order_is_decided_in_this_method": false}, "notes_on_the_results": {"notes": ["The layer is a half-metal, whose Fermi level lies in the gap of one spin.", "The remaining notes are on the crystal's structure and ground state.", "The magnetic order is undecided, since the lowest states are too close to rank with confidence."]}, "run_times": {"this_property": ["r²SCAN+rVV10 single point, 12 runs (spin-polarised): from 14 s (12 atoms, 64 k-points, cell with vacuum) to 6.7 min (24 atoms, 384 k-points) on 16 vCPUs, summing to 47 min.", "r²SCAN+rVV10 relaxation in a fixed cell, 4 runs (12 atoms, 64 k-points, spin-polarised, cell with vacuum, 4 steps): 24 to 27 s each on 16 vCPUs (AMD EPYC), summing to 1.7 min.", "r²SCAN+rVV10 single point with band energies, 2 runs (12 atoms, 64 k-points, spin-polarised, cell with vacuum): 1.7 min (bands at 16 k-points) and 2.0 min (bands at 104 k-points) on 16 vCPUs (Intel Xeon).", "Together these used 14 vCPU-hours."]}}